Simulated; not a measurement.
{"formula": "LaPdPO", "space_group": "P4/nmm", "property": "Bader charges", "method": {"name": "r²SCAN, with Bader's analysis of the density", "program": "our DFT code", "known_error": "In our tests on over 100 crystals, our DFT code's and VASP's mean charges of an element differed by 0.01 e in the median, and by about 0.3 e at most, in perchlorates, where our DFT code's match a calculation with all the electrons."}, "notes": ["A Bader charge is not an oxidation state: in a salt it's usually smaller, and in an alloy it also counts how the atoms share the space.", "Our own script averages the atoms' charges, and gives any maximum of the density on a bond between two like atoms of a non-metal or metalloid to those atoms.", "Electrons between the atoms, as in an electride, count as an atom's unless the density has a maximum there."], "values": {"mean_charges_e": {"La": 2.02, "Pd": -0.18, "P": -0.48, "O": -1.35}, "mean_basin_volumes_Å3": {"La": 19.6, "Pd": 17.7, "P": 20.9, "O": 13.6}}, "structure": {"origin_choice": 2, "cell": {"a": 4.163, "c": 8.285}, "sites": [["La", "2c", 0.25, 0.25, 0.3577], ["Pd", "2a", 0.75, 0.25, 0], ["P", "2c", 0.25, 0.25, 0.8559], ["O", "2b", 0.75, 0.25, 0.5]], "relaxed_in": "r²SCAN", "starting_structure": "a calculated one from the Open Quantum Materials Database"}, "ground_state": {"method": "r²SCAN", "program": "our DFT code", "energy_above_hull_meV_per_atom": 15, "magnetic_order": "none"}, "run_times": {"this_property": ["Our DFT code, r²SCAN single point with Bader charges (8 atoms, 576 k-points): 20 s on 4 vCPUs (AMD EPYC)."]}}